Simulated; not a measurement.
{"formula": "HfPdCuZn", "space_group": "F-43m", "property": "orbital make-up of the electronic states", "method": {"name": "r²SCAN, with Löwdin's projections of the states", "program": "our DFT code", "known_error": "In our tests on 61 crystals, our DFT code and VASP agreed within 0.05 eV on a centre and 1 point on a share nine times in ten, but another choice of orbitals often changes a share by 10 to 60% of itself, and typically moves a centre by 0.1 eV, or by 0.3 for an early metal's d and 0.7 for a metal's p."}, "notes": ["Our DFT code projects the states on free atoms' orbitals, made orthogonal by Löwdin's method, and our own script averages over energy, so counts and shares are approximate.", "A shell's centre is the mean energy of the middle 80% of its filled states, over all its element's atoms, and its marks are the means around their 10% and 90% points. Its count includes its share of the bonds, so a formally empty shell has one too.", "In our tests against measurement (in arXiv:1505.05245 and arXiv:2007.11150), r²SCAN put the d states of Zn and Cd 1.6 to 3.2 eV too high.", "Energies are from the Fermi level, and states are counted down to −12 eV, or −17 for Hf 5d and Zn 3d. A shell may have gaps between its marks, so its centre is a mean and needn't be a level. Weight in a distant band can pull a mark far out, and the centre too.", "Densities of states are of both spins, and are converged to about 5%, except beside narrow peaks and in dips. Those at the Fermi level are averaged over about 0.1 eV, so beside a steep edge they take in its tail.", "The rest of the states lies in shells that aren't named, such as most elements' outer s, or in no orbital, as between the atoms. Most metals' empty p shells aren't projected on, so their neighbours' counts and shares take in part of that weight.", "These states are calculated without spin–orbit coupling, which would split Hf 5d."], "values": {"filled_shells": {"Hf 5d": {"electrons_per_atom": 3.3, "centre_eV": -2.66, "lower_mark_eV": -5.9, "upper_mark_eV": -0.3}, "Pd 4d": {"electrons_per_atom": 9.2, "centre_eV": -3.83, "lower_mark_eV": -5.3, "upper_mark_eV": -2.4}, "Cu 3d": {"electrons_per_atom": 9.7, "centre_eV": -3.43, "lower_mark_eV": -4.3, "upper_mark_eV": -2.6}, "Zn 3d": {"electrons_per_atom": 10.0, "centre_eV": -7.26, "lower_mark_eV": -7.4, "upper_mark_eV": -6.8}}, "states_at_the_fermi_level_per_eV_per_atom": 0.56, "mean_states_per_eV_per_atom_in_ranges_from_the_fermi_level": {"−1.5 to 0 eV": 0.54, "−0.3 to 0 eV": 0.53, "0 to 0.3 eV": 0.59, "0 to 1.5 eV": 0.32}, "shares_at_the_fermi_level_percent": {"Hf 5d": 58, "Pd 4d": 11, "Cu 3d": 8, "the rest": 23}, "states_at_the_fermi_level_per_eV_per_atom_of_its_element": {"Hf 5d": 1.3, "Pd 4d": 0.24, "Cu 3d": 0.17, "Zn 3d": 0.011}}, "structure": {"cell": {"a": 6.258}, "sites": [["Hf", "4a", 0, 0, 0], ["Pd", "4c", 0.25, 0.25, 0.25], ["Cu", "4d", 0.75, 0.75, 0.75], ["Zn", "4b", 0.5, 0.5, 0.5]], "relaxed_in": "r²SCAN", "starting_structure": "a calculated one from the Open Quantum Materials Database"}, "ground_state": {"method": "r²SCAN", "program": "our DFT code", "energy_above_hull_meV_per_atom": 56, "magnetic_order": "none"}, "notes_on_the_results": {"notes": ["Within 1.5 eV of the Fermi level the density of states, per eV and atom and averaged over about 0.1 eV, is highest (0.60) at +0.15 eV. It stays above half of that from −1.63 to +0.53 eV, which reaches beyond those 1.5 eV. Within 1.5 eV of the Fermi level it is lowest (0.17) at +0.90 eV."]}, "run_times": {"this_property": ["Our DFT code, r²SCAN single point with density of states (4 atoms, 10×10×10 k-mesh, 18×18×18 k-mesh for the density of states): 32 s on 4 vCPUs (Intel Xeon)."]}}